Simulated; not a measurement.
{"formula": "LiRhS2", "space_group": "P-3m1", "property": "band gap", "method": {"name": "HSE06, without phonons or spin–orbit coupling, but for the values that name the coupling", "program": "dft", "known_error": "In our tests on 13 compounds of Ru, Rh or Os without moments, to which it gave under 2.3 eV, HSE06's gap was always wider than the measured one, by 0.35 eV on average."}, "notes": ["HSE06's band edges were sought on its k-mesh, at points where the ground state's bands lie at or near their edges, and where its own levels pointed to a narrower gap. So a place that symmetry doesn't fix is usually taken from those bands, and is only rough.", "Coordinates of k are in the reciprocal axes of the conventional cell."], "values": {"band_gap_eV": 1.95, "gap_type": "indirect", "valence_top_at": "near k = (0.17, 0, 0.43)", "conduction_bottom_at": "near k = (0.28, 0.28, 0)", "least_direct_gap_eV": 2.19, "least_direct_gap_at": "near k = (0.24, 0.01, 0.32)", "band_gap_with_spin_orbit_eV": 1.95}, "structure": {"cell": {"a": 3.562, "c": 5.719}, "sites": [["Li", "1a", 0, 0, 0], ["Rh", "1b", 0, 0, 0.5], ["S", "2d", "1/3", "2/3", 0.286]], "relaxed_in": "r²SCAN", "starting_structure": "a calculated one, made by putting other elements into a structure from the Materials Project or the Crystallography Open Database and relaxing it with the learned potential PET-OMat"}, "ground_state": {"method": "r²SCAN", "program": "dft", "energy_above_hull_meV_per_atom": 0, "band_gap_eV": 1.08, "magnetic_order": "none"}, "notes_on_the_results": {"notes": ["Spin–orbit coupling doesn't change the gap in r²SCAN on this structure, and so is taken not to change HSE06's."]}, "run_times": {"this_property": ["HSE06 single point with band energies (4 atoms, 288 k-points, bands at 6 k-points): 7 s on 16 vCPUs (AMD EPYC).", "r²SCAN+SOC single point with band energies (4 atoms, 196 k-points, with a search for the band edges over many further k-points): 5 s on 4 vCPUs (AMD EPYC).", "Together these used 2.2 vCPU-minutes.", "Of these, the runs added for a study of the band edges with spin–orbit coupling (methods run: r²SCAN+SOC) used 20 vCPU-seconds.", "A calculation may also rest on runs that weren't added for it."]}}